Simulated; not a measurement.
{"formula": "Cs2LiSrBr5", "space_group": "Cmc2_1", "property": "Bader charges", "method": {"name": "r²SCAN+rVV10, with Bader's analysis of the density", "program": "our DFT code", "known_error": "In our tests on over 100 crystals, our DFT code's and VASP's mean charges of an element differed by 0.01 e in the median, and by about 0.3 e at most, in perchlorates, where our DFT code's match a calculation with all the electrons."}, "notes": ["Sites are numbered by element in the order of the structure's list, and are given only where an element's atoms differ by 0.05 e or more.", "A Bader charge is not an oxidation state: in a salt it's usually smaller, and in an alloy it also counts how the atoms share the space.", "Our own script averages the atoms' charges, and gives any maximum of the density on a bond between two like atoms of a non-metal or metalloid to those atoms.", "The remaining notes are on the crystal's structure and ground state.", "The gap of a halide in r²SCAN+rVV10 is typically 25 to 35% too narrow, by our tests."], "structure": {"cell": {"a": 4.613, "b": 19.676, "c": 14.626}, "sites": [["Cs", "4a", 0, 0.1111, 0], ["Cs", "4a", 0, 0.1315, 0.3562], ["Li", "4a", 0, 0.4551, 0.2603], ["Sr", "4a", 0, 0.1917, 0.6641], ["Br", "4a", 0, 0.037, 0.6791], ["Br", "4a", 0, 0.2989, 0.0277], ["Br", "4a", 0, 0.3208, 0.3047], ["Br", "4a", 0, 0.3425, 0.6762], ["Br", "4a", 0, 0.5059, 0.4119]], "relaxed_in": "r²SCAN+rVV10", "starting_structure": "a calculated one from the Alexandria database"}, "values": {"mean_charges_e": {"Cs": 0.84, "Li": 0.9, "Sr": 1.59, "Br": -0.83}, "charges_of_unlike_sites_e": {"Br1": -0.86, "Br2": -0.81, "Br3": -0.84, "Br4": -0.81, "Br5": -0.84}, "mean_basin_volumes_Å3": {"Cs": 38.7, "Li": 4.1, "Sr": 19.7, "Br": 45.7}}, "ground_state": {"method": "r²SCAN+rVV10", "program": "our DFT code", "energy_above_hull_meV_per_atom": 26, "magnetic_order": "none"}, "run_times": {"this_property": ["Our DFT code, r²SCAN+rVV10 single point with Bader charges (18 atoms, 81 k-points): 24 s on 16 vCPUs (Intel Xeon)."]}}